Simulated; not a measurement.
{"formula": "Nb", "space_group": "Im-3m", "property": "the elastic constants, and the bulk, shear and Young's moduli", "method": {"name": "small strains, starting from the crystal as relaxed in vdW-DF-cx", "program": "VASP 6.6.1", "run_in": "vdW-DF-cx", "as_run": ["VASP strained the relaxed crystal, in vdW-DF-cx."], "in_general": "The cell is strained slightly along each independent direction, its atoms are relaxed, and the elastic constants are read from the stresses, in the ground state's own method and magnetic order. The moduli are Hill's means for a dense polycrystal at 0 K. They say how a perfect crystal gives at first, and nothing of when it yields or breaks. Our DFT code, VASP or ABINIT gives the forces and stresses, and our own scripts fit the constants to them. Outside our DFT code they also relax the atoms, and they correct VASP's stress for its cutoff."}, "notes": ["VASP strained the relaxed crystal, in vdW-DF-cx."], "caution": "Some of these results are doubtful; see the notes after them.", "values": {"bulk_modulus_in_GPa": 183, "shear_modulus_in_GPa": 27, "Young's_modulus_in_GPa": 77}, "structure": {"cell": {"a": 3.277}, "sites": [["Nb", "2a", 0, 0, 0]], "relaxed_in": "vdW-DF-cx", "starting_structure": "a measured one from the Crystallography Open Database"}, "notes_on_the_results": {"notes": ["Elastic constants in GPa (atoms relaxed under strains of about 2%): C₁₁ = 261, C₁₂ = 144, C₄₄ = 15.1.", "A polycrystal, by Hill's mean: bulk modulus 183 GPa, shear modulus 26.9 GPa, Young's modulus 77.0 GPa, Poisson's ratio 0.43. The crystal is so anisotropic that the mean is only a rough guide, since Reuss's and Voigt's bounds put the shear modulus between 21.5 and 32.4 GPa."]}, "run_times": {"this_calculation": ["The learned potential PET-OMat, finite-difference Hessian to precondition DFT's relaxation, 2 runs (1 atom): 1 s each on 4 vCPUs (AMD EPYC).", "VASP, vdW-DF-cx relaxation in a fixed cell for the elastic constants, 2 runs (1 atom, 29×29×29 k-mesh, 1 step): 80 s to 2.1 min each on 16 vCPUs.", "Together these used 56 vCPU-minutes."]}}